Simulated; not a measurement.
{"material": "amorphous Sb₁₇Ga₇Se₆₀.₈Te₁₅.₂", "family": "chalcogenide glasses", "design": {"Ge": 0, "As": 0, "Sb": 17, "Si": 0, "Ga": 7, "chalcogens": {"Se": 80, "Te": 20}}, "nominal_atomic_percent": {"Sb": 17, "Ga": 7, "Se": 60.8, "Te": 15.2}, "method": "One small cell of this glass, which a learned potential quenched from the melt. r²SCAN-D3 in the DFT code relaxed the atoms without spin, in a cell whose volume the potential had set, and HSE06 was run on the result. A gap lies between a cell's highest filled and lowest empty levels at Γ. The gap without tail states leaves about four orbitals per hundred atoms out of each band. The formation energy is from the elements' crystals, with no correction. The quench is many orders of magnitude faster than any real melt's, and the glass has no hydrogen or pores, so a deposited film may be denser or lighter. This composition may crystallise or unmix when it is really melted. In tests r²SCAN-D3 lowered the potential's resting cells by 20 to 75 meV/atom, so the potential's structures are approximate. No glass with Sb and without Ge was compared with measurements. In such selenides this potential has given Sb four Se at 2.72 Å, where measured Ge–Ga–Sb–Se glasses have three at 2.58 Å, so this network may be its artefact.", "check_against_measurements": "None of these values has been checked against measurements.", "atoms_in_the_cell": {"Ga": 6, "Sb": 14, "Se": 49, "Te": 12}, "shows_crystalline_order": false, "formation_energy_ev_per_atom": -0.136, "relaxation": {"converged": true, "steps": 24, "energy_change_ev": -4.106, "largest_force_left_ev_per_angstrom": 0.034}, "structure_from_the_learned_potential": {"cubic_cell_side_angstrom": 13.533, "positions_angstrom": {"Ga": [[7.42, 10.121, 9.314], [9.845, 11.268, 12.449], [13.254, 9.925, 4.166], [2.081, 10.625, 11.368], [12.88, 10.307, 0.268], [12.858, 13.413, 5.553]], "Sb": [[3.741, 4.021, 7.318], [1.013, 6.087, 6.063], [10.775, 0.742, 10.52], [2.003, 3.035, 1.774], [12.746, 3.418, 12.116], [9.922, 8.898, 2.872], [2.53, 8.127, 3.02], [1.545, 12.487, 8.268], [6.783, 0.146, 13.464], [13.315, 0.333, 2.116], [10.886, 8.598, 6.613], [4.908, 7.999, 10.662], [6.408, 11.37, 4.94], [11.728, 6.19, 9.921]], "Se": [[3.411, 0.831, 8.415], [1.26, 0.349, 4.273], [11.866, 12.364, 13.103], [8.285, 12.247, 6.792], [1.275, 3.559, 6.569], [10.046, 4.86, 2.081], [10.72, 6.112, 7.347], [3.298, 4.46, 9.95], [12.199, 5.865, 12.609], [8.259, 6.09, 10.061], [0.52, 9.033, 12.187], [6.703, 12.278, 8.486], [10.399, 9.241, 11.264], [4.883, 7.211, 3.765], [13.135, 0.593, 7.803], [6.639, 9.706, 11.504], [9.847, 10.02, 9.096], [0.687, 10.916, 2.153], [3.721, 11.2, 13.081], [1.805, 9.321, 5.219], [6.02, 8.793, 2.439], [3.695, 7.962, 13.075], [4.908, 9.853, 6.46], [11.712, 11.293, 5.337], [8.984, 1.035, 1.397], [12.736, 3.827, 9.536], [1.39, 5.829, 3.475], [11.306, 8.553, 0.609], [2.167, 4.589, 13.223], [8.635, 12.93, 11.161], [8.549, 8.637, 5.302], [3.249, 9.798, 9.453], [13.313, 9.211, 8.154], [5.26, 0.523, 2.043], [4.65, 12.942, 11.868], [4.738, 13.33, 5.512], [0.925, 12.647, 10.748], [1.759, 0.767, 0.489], [10.239, 2.644, 12.166], [0.504, 7.24, 9.144], [11.98, 7.749, 4.173], [10.904, 1.017, 4.628], [4.807, 10.829, 2.736], [4.883, 3.481, 4.713], [3.462, 6.544, 6.802], [6.697, 6.011, 11.768], [12.896, 3.008, 1.946], [9.645, 1.807, 8.398], [4.174, 5.786, 0.223]], "Te": [[8.095, 10.769, 0.866], [2.728, 2.068, 10.532], [6.47, 8.254, 7.67], [7.113, 4.763, 8.13], [9.208, 12.508, 2.801], [7.352, 2.303, 9.371], [5.508, 3.056, 1.705], [8.37, 6.774, 1.769], [9.097, 4.312, 4.378], [11.408, 3.349, 5.518], [6.367, 2.827, 12.552], [6.427, 1.693, 5.569]]}}, "structure_relaxed_by_dft": {"cubic_cell_side_angstrom": 13.533, "positions_angstrom": {"Ga": [[7.253, 9.97, 9.255], [9.885, 11.499, 12.243], [13.12, 9.868, 4.201], [2.229, 10.737, 11.442], [12.782, 10.249, 0.179], [12.431, 13.354, 5.681]], "Sb": [[3.55, 3.859, 7.256], [0.911, 6.036, 5.848], [11.036, 1.386, 10.667], [2.188, 2.811, 2.333], [13.254, 3.137, 12.901], [9.849, 8.958, 2.522], [2.508, 8.135, 2.975], [1.253, 12.408, 8.206], [7.25, 0.557, 13.173], [13.347, 13.531, 2.315], [10.829, 8.349, 6.774], [4.414, 7.72, 10.425], [6.411, 11.556, 4.877], [11.92, 5.632, 10.474]], "Se": [[3.191, 0.747, 8.211], [1.001, 0.136, 4.622], [11.875, 12.379, 13.128], [7.771, 12.686, 7.178], [1.294, 3.417, 6.128], [9.906, 4.861, 1.833], [10.486, 5.887, 7.321], [3.165, 4.056, 9.888], [13.365, 5.678, 12.667], [8.312, 6.115, 9.57], [0.667, 9.138, 12.169], [6.15, 12.083, 8.739], [10.142, 9.378, 11.142], [4.826, 7.328, 3.829], [12.663, 0.266, 7.995], [6.537, 9.022, 11.379], [9.619, 10.231, 8.98], [0.522, 10.82, 2.17], [3.857, 11.646, 12.996], [1.601, 9.094, 5.248], [5.774, 8.822, 2.237], [3.153, 7.334, 12.734], [4.767, 10.087, 6.271], [11.516, 11.155, 5.358], [9.312, 1.239, 1.372], [12.746, 3.393, 9.495], [1.304, 5.883, 3.224], [11.223, 8.431, 0.44], [3.088, 3.602, 13.49], [8.832, 13.257, 10.95], [8.278, 9.189, 5.455], [3.23, 9.791, 9.485], [13.005, 8.824, 8.31], [5.515, 1.073, 1.855], [4.765, 13.099, 11.459], [4.692, 0.05, 5.212], [0.945, 12.691, 10.736], [2.044, 0.506, 1.071], [10.625, 3.071, 12.625], [0.288, 6.771, 9.003], [11.697, 7.82, 4.085], [10.58, 1.121, 4.793], [4.899, 10.925, 2.702], [5.425, 3.638, 4.617], [3.315, 6.423, 6.781], [7.15, 6.207, 11.592], [13.084, 3.049, 2.025], [9.674, 2.775, 8.953], [4.336, 5.59, 0.303]], "Te": [[7.849, 11.207, 0.485], [2.723, 1.59, 10.579], [6.504, 8.413, 7.111], [6.738, 4.869, 7.982], [9.018, 12.573, 2.644], [7.12, 2.427, 9.419], [6.938, 2.993, 2.599], [8.161, 6.729, 1.967], [9.459, 4.94, 4.4], [11.335, 3.398, 5.684], [6.84, 3.418, 12.06], [6.609, 1.59, 5.881]]}}, "run_times": ["a learned potential's quench at 0.5 K/ps in LAMMPS, 4 melts to a run, 4 runs (400 to 401 atoms): 4,272 to 9,099 s each on 4 vCPUs (AMD EPYC).", "a learned potential's quench of 6 small cells in LAMMPS (81 atoms): 324 s on 4 vCPUs (AMD EPYC).", "r²SCAN-D3 relaxation, 6 runs (77 to 81 atoms): 365 to 528 s each on 16 vCPUs (Intel Xeon).", "r²SCAN-D3 single point, 6 runs (77 to 81 atoms): 15 to 23 s each on 16 vCPUs (Intel Xeon).", "HSE06 single point, 6 runs (77 to 81 atoms): 50 to 72 s each on 16 vCPUs (Intel Xeon)."]}